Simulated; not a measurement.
{"formula": "Ca3Al2O6", "space_group": "I4/mmm", "property": "electronic permittivity and Born charges", "method": {"name": "HSE06 perturbation theory, with the ions held, on the structure from r²SCAN", "program": "dft", "known_error": "In our tests of HSE06 on 19 crystals without moments, the electronic permittivity was typically 2% from the measured one, and at worst 35% too low."}, "notes": ["The indices and the reflectance, at normal incidence, hold well below the gap and above the vibrations, and the polarisability is by Clausius and Mossotti's relation. A single permittivity is a mean over directions, and the single index and the reflectance follow from the mean electronic permittivity. The principal indices are listed lowest first, and the birefringence is their spread.", "Tensors have x along a and y in the plane of a and b, and a Born tensor is that of the atom at its site's listed position, with a row for each direction of the field. An element's sites are numbered in the structure's order.", "The structure's stability wasn't tested in HSE06.", "The remaining notes are on the crystal's structure and ground state.", "The gap in r²SCAN is typically 20 to 30% too narrow, by our tests."], "structure": {"cell": {"a": 3.655, "c": 18.892}, "sites": [["Ca", "2a", 0, 0, 0], ["Ca", "4e", 0, 0, 0.1829], ["Al", "4e", 0, 0, 0.3975], ["O", "4e", 0, 0, 0.3031], ["O", "8g", 0, 0.5, 0.0832]], "relaxed_in": "r²SCAN", "starting_structure": "a calculated one from the Open Quantum Materials Database"}, "values": {"electronic_permittivity": 3.24, "refractive_index": 1.8, "principal_refractive_indices": [1.794, 1.794, 1.813], "birefringence": 0.02, "reflectance_below_the_gap": 0.082, "electronic_polarisability_Å3_per_formula_unit": 12.9, "electronic_permittivity_tensor": [[3.22, 0, 0], [0, 3.22, 0], [0, 0, 3.29]], "born_charges_e": [{"site": "Ca1", "mean": 2.35, "tensor": [[2.13, 0, 0], [0, 2.13, 0], [0, 0, 2.77]]}, {"site": "Ca2", "mean": 2.4, "tensor": [[2.3, 0, 0], [0, 2.3, 0], [0, 0, 2.58]]}, {"site": "Al", "mean": 2.75, "tensor": [[3.06, 0, 0], [0, 3.06, 0], [0, 0, 2.14]]}, {"site": "O1", "mean": -2.13, "tensor": [[-1.96, 0, 0], [0, -1.96, 0], [0, 0, -2.48]]}, {"site": "O2", "mean": -2.1, "tensor": [[-2.51, 0, 0], [0, -1.96, 0], [0, 0, -1.81]]}]}, "measured": ["Measured on Ca3Al2O6 (Pa-3): refractive index 1.71 (at 589 nm, 298 K).", "Measured on Ca3Al2O6 (cubic, Pa-3): refractive index 1.71 (at 589 nm, light microscopy)."], "ground_state": {"method": "r²SCAN", "program": "dft", "energy_above_hull_meV_per_atom": 42, "magnetic_order": "none"}, "run_times": {"this_property": ["HSE06 single point (11 atoms, 25 k-points): 8 s on 16 vCPUs (AMD EPYC).", "HSE06 DFPT permittivity and Born charges with their ground state (11 atoms, 25 k-points, 36-point k-mesh for the field's response in a reduced basis, 128-point k-mesh for the sum of the electric susceptibility, 4×4×4 k-mesh for the exact exchange in that response): 13 min on 32 vCPUs (AMD EPYC).", "Together these used 7.2 vCPU-hours."]}}